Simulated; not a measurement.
{"formula": "Na4SnS4", "space_group": "P-42_1c", "property": "phonon spectrum", "method": {"name": "harmonic phonons by finite displacements in r²SCAN", "program": "The DFT code for the forces and phonopy 4.13 for the interpolation, with our own scripts for the force constants and sums", "known_error": "In our tests of r²SCAN on insulators without moments, the highest optical frequency at Γ, without any longitudinal shift, was typically 1.3% from the measured one (91 crystals) and the entropy at 298 K 1.2% (62), with nine in ten within about 6 and 4%, but one soft polar mode was 30% too low."}, "notes": ["The force constants are from frozen waves at 6 distinct wavevectors, on a superlattice that is at least 13 Å across.", "The LO–TO splitting is from Born charges and ε∞ found by perturbation theory with r²SCAN.", "The optical frequencies at Γ are without the shift of the longitudinal modes.", "The sums over the modes are given whether or not the crystal survives to each temperature, and leave out anharmonicity and thermal expansion.", "An instability between the calculated wavevectors could be missed, as could a weak one to a uniform strain.", "The Debye temperature is that of a Debye spectrum with the same mean frequency, and can lie far from the usual one, which rests on the sound waves.", "The dispersion's lines are in the reciprocal axes of the conventional cell, and run from Γ up to the wave that doubles the primitive cell. A point with * is interpolated, which is least sure for the lowest branches, and can make a real mode imaginary. At ζ = 0 the longitudinal modes have their shift for that direction.", "The values leave out spin–orbit coupling.", "The remaining notes are on the crystal's structure and ground state.", "The gap in r²SCAN is typically 20 to 30% too narrow, by our tests."], "structure": {"cell": {"a": 7.827, "c": 6.965}, "sites": [["Na", "8e", 0.0925, 0.303, 0.4702], ["Sn", "2a", 0, 0, 0], ["S", "8e", 0.0943, 0.7605, 0.8107]], "relaxed_in": "r²SCAN", "starting_structure": "a calculated one from the Materials Project"}, "values": {"has_imaginary_modes": false, "highest_frequency_cm-1": 369, "optical_frequencies_at_gamma_cm-1": [58, 58, 84, 91, 91, 98, 107, 107, 113, 115, 120, 120, 121, 122, 133, 136, 136, 136, 140, 143, 143, 157, 157, 162, 167, 169, 169, 182, 182, 183, 185, 194, 195, 202, 202, 207, 212, 218, 218, 223, 233, 241, 241, 333, 336, 336, 339, 342, 342, 347, 347], "highest_longitudinal_frequency_at_gamma_cm-1": 369, "frequencies_at_zone_boundary_cm-1": {"Z": [21, 21, 60, 60, 81, 81, 87, 87, 92, 92, 100, 100, 119, 119, 122, 122, 122, 122, 129, 129, 142, 142, 150, 150, 154, 154, 158, 158, 172, 172, 196, 196, 196, 196, 202, 202, 204, 204, 206, 206, 219, 219, 226, 226, 239, 239, 335, 335, 339, 339, 342, 342, 358, 358], "X": [38, 38, 51, 51, 64, 64, 92, 92, 104, 104, 109, 109, 120, 120, 127, 127, 128, 128, 135, 135, 137, 137, 148, 148, 154, 154, 168, 168, 174, 174, 179, 179, 187, 187, 192, 192, 203, 203, 208, 208, 216, 216, 234, 234, 253, 253, 333, 333, 337, 337, 343, 343, 362, 362], "R": [47, 47, 61, 61, 83, 83, 87, 87, 93, 93, 103, 103, 108, 108, 118, 118, 124, 124, 137, 137, 143, 143, 150, 150, 155, 155, 167, 167, 175, 175, 188, 188, 190, 190, 203, 203, 209, 209, 213, 213, 216, 216, 225, 225, 230, 230, 335, 335, 338, 338, 344, 344, 355, 355], "M": [52, 52, 58, 58, 64, 64, 79, 79, 96, 96, 112, 112, 126, 126, 133, 133, 135, 135, 142, 142, 144, 144, 152, 152, 153, 153, 154, 154, 169, 169, 178, 178, 182, 182, 186, 186, 203, 203, 214, 214, 230, 230, 230, 230, 244, 244, 329, 329, 340, 340, 342, 342, 363, 363], "A": [65, 65, 65, 65, 79, 79, 85, 85, 101, 101, 101, 101, 104, 104, 112, 112, 133, 133, 137, 137, 137, 137, 160, 160, 160, 160, 167, 167, 173, 173, 185, 185, 194, 194, 202, 202, 202, 202, 214, 214, 221, 221, 221, 221, 226, 226, 334, 334, 338, 338, 350, 350, 350, 350]}, "dispersion_cm-1": {"(ζ, 0, 0)": {"ζ = 0": [0, 0, 0, 58, 58, 84, 91, 97, 98, 107, 107, 113, 115, 120, 121, 122, 122, 133, 136, 136, 137, 140, 143, 144, 157, 162, 162, 167, 169, 172, 181, 183, 184, 185, 194, 195, 202, 202, 207, 212, 218, 223, 233, 236, 241, 259, 333, 336, 339, 342, 342, 346, 347, 367], "ζ = 1/4*": [20, 25, 40, 52, 63, 74, 92, 94, 96, 106, 110, 113, 116, 121, 121, 124, 126, 133, 136, 137, 137, 140, 143, 149, 152, 155, 161, 164, 174, 177, 179, 183, 188, 188, 191, 193, 201, 204, 206, 212, 213, 226, 228, 236, 246, 257, 333, 335, 337, 339, 342, 345, 354, 366], "ζ = 1/2": [38, 38, 51, 51, 64, 64, 92, 92, 104, 104, 109, 109, 120, 120, 127, 127, 128, 128, 135, 135, 137, 137, 148, 148, 154, 154, 168, 168, 174, 174, 179, 179, 187, 187, 192, 192, 203, 203, 208, 208, 216, 216, 234, 234, 253, 253, 333, 333, 337, 337, 343, 343, 362, 362]}, "(ζ, ζ, 0)": {"ζ = 0": [0, 0, 0, 58, 58, 84, 91, 97, 98, 107, 107, 113, 115, 120, 121, 122, 122, 133, 136, 136, 137, 140, 143, 144, 157, 162, 162, 167, 169, 172, 181, 183, 184, 185, 194, 195, 202, 202, 207, 212, 218, 223, 233, 236, 241, 259, 333, 336, 339, 342, 342, 346, 347, 367], "ζ = 1/4*": [29, 34, 50, 52, 64, 71, 89, 93, 95, 103, 110, 114, 118, 121, 123, 129, 130, 133, 135, 138, 139, 142, 143, 150, 153, 158, 158, 165, 166, 177, 179, 186, 186, 187, 190, 190, 203, 204, 211, 214, 216, 221, 228, 241, 242, 255, 332, 333, 336, 338, 342, 347, 356, 365], "ζ = 1/2": [52, 52, 58, 58, 64, 64, 79, 79, 96, 96, 112, 112, 126, 126, 133, 133, 135, 135, 142, 142, 144, 144, 152, 152, 153, 153, 154, 154, 169, 169, 178, 178, 182, 182, 186, 186, 203, 203, 214, 214, 230, 230, 230, 230, 244, 244, 329, 329, 340, 340, 342, 342, 363, 363]}, "(0, 0, ζ)": {"ζ = 0": [0, 0, 0, 58, 58, 84, 91, 91, 98, 107, 107, 113, 115, 120, 120, 122, 124, 133, 136, 136, 136, 140, 143, 143, 157, 157, 162, 167, 169, 169, 181, 181, 183, 185, 194, 195, 202, 202, 212, 218, 218, 221, 223, 241, 241, 262, 333, 336, 336, 339, 342, 347, 347, 369], "ζ = 1/4*": [17, 17, 55, 58, 58, 81, 89, 89, 98, 98, 98, 107, 113, 121, 121, 125, 126, 128, 128, 129, 141, 147, 147, 150, 150, 156, 156, 169, 179, 180, 182, 182, 186, 189, 189, 198, 202, 206, 213, 213, 217, 223, 228, 234, 234, 256, 334, 337, 337, 337, 345, 345, 348, 366], "ζ = 1/2": [21, 21, 60, 60, 81, 81, 87, 87, 92, 92, 100, 100, 119, 119, 122, 122, 122, 122, 129, 129, 142, 142, 150, 150, 154, 154, 158, 158, 172, 172, 196, 196, 196, 196, 202, 202, 204, 204, 206, 206, 219, 219, 226, 226, 239, 239, 335, 335, 339, 339, 342, 342, 358, 358]}}, "density_of_states": {"bin_width_cm-1": 20, "percent_of_modes": [0, 2, 5, 4, 7, 9, 11, 11, 8, 10, 10, 7, 2, 0, 0, 0, 7, 6, 1]}, "mean_frequency_cm-1": 178, "mean_frequency_by_element_cm-1": {"Na": 152, "Sn": 148, "S": 210}, "debye_temperature_of_the_mean_frequency_K": 341, "widest_gap_cm-1": 67, "branch_groups": [{"branches": 46, "range_cm-1": [0, 262], "kinetic_energy_percent": {"Na": 52, "S": 38, "Sn": 10}}, {"branches": 8, "range_cm-1": [329, 369], "kinetic_energy_percent": {"S": 82, "Sn": 17}}], "zero_point_energy_meV_per_atom": 33.0, "vibrational_free_energy_meV_per_atom": {"50 K": 32, "100 K": 29, "200 K": 10, "298 K": -19, "600 K": -151, "1000 K": -386}, "vibrational_entropy_J_per_K_mol_atoms": {"50 K": 3.5, "100 K": 11.1, "200 K": 24.0, "298 K": 33.0, "600 K": 49.7, "1000 K": 62.3}, "isochoric_heat_capacity_J_per_K_mol_atoms": {"50 K": 6.9, "100 K": 15.2, "200 K": 21.4, "298 K": 23.2, "600 K": 24.5, "1000 K": 24.8}, "isochoric_specific_heat_at_298_K_J_per_g_K": 0.616, "mean_on_site_force_constant_N_per_m": {"Na": 34, "Sn": 246, "S": 101}, "rms_displacement_along_one_axis_at_298_K_Å": {"Na": 0.154, "Sn": 0.117, "S": 0.129}, "rms_displacement_along_one_axis_at_0_K_Å": {"Na": 0.074, "Sn": 0.041, "S": 0.059}, "rms_displacement_by_axis_at_298_K_Å": {"Na": {"c": 0.148, "perpendicular to c": 0.157}, "Sn": {"c": 0.108, "perpendicular to c": 0.121}, "S": {"c": 0.122, "perpendicular to c": 0.132}}}, "ground_state": {"method": "r²SCAN", "program": "dft", "energy_above_hull_meV_per_atom": 0, "magnetic_order": "none"}, "notes_on_the_results": {"notes": ["The zone's boundary is listed only where a wave doubles the cell. The softest mode there has 37% of its kinetic energy on Sn, 36% on S and 27% on Na, and moves the atoms mostly perpendicular to c."]}, "run_times": {"this_property": ["r²SCAN single point, 15 runs (18 atoms, 32 k-points): 19 to 31 s each on 4 vCPUs (AMD EPYC), summing to 5.9 min.", "r²SCAN single point, 49 runs (36 atoms, 16 k-points): 12 to 17 s each on 16 vCPUs (AMD EPYC), summing to 12 min.", "r²SCAN DFPT permittivity and Born charges with their ground state (18 atoms, 36 k-points, further k-points of its own for the field's response): 15 s on 16 vCPUs (AMD EPYC).", "phonopy, phonon spectrum and thermal properties from given force constants (18 atoms): 3 s on 4 vCPUs (Intel Xeon).", "phonopy, phonon density of states from given force constants (18 atoms): 2 s on 4 vCPUs (Intel Xeon).", "phonopy, phonon dispersion from given force constants (18 atoms): 3 s on 4 vCPUs (Intel Xeon).", "Together these used 3.7 vCPU-hours."]}}